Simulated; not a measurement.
{"title": "Diffusion of K through Zr, by vacancies", "series": ["Guests in Zr, on the host's site", "K in elemental metals, on the host's site"], "method": "Plane-wave PAW DFT in our DFT code, in a neutral periodic cell of the ideal crystal, of fixed size, at 0 K, with no zero-point energy or spin–orbit coupling. The learned potential PET-MAD-S 1.6 proposed starting structures, and gives none of the values. r²SCAN relaxed them with quicker settings: a 2×2×2 k-mesh, a smearing of 0.2 eV, coarser grids, larger cores for a host's late metals, and plane waves that fade out around 390 eV. r²SCAN's energies are single points at those structures, on a 5×5×4 mesh (interpolated from a coarser one) with that cutoff at 390 eV and a search for lower electronic and magnetic states, and are extrapolated from a smearing of 0.1 eV to none. PBEsol, RPBE and optB86b-vdW gave single points on the coarse mesh, with spin only where r²SCAN has moments and with those structures stretched to each one's own lattice, and take r²SCAN's correction for the mesh.", "search": "The potential found 7 forms and tried 51 paths between them. r²SCAN then made 8 relaxations, screened the saddles that could matter by single points, and made 9 climbing-image elastic bands, from bent starts. No saddle's vibrations were calculated. The search allows one vacancy, within 5.8 Å of the guest, and at most one host atom on a wrong site, so it leaves out clusters of vacancies. This is diffusion through the perfect lattice, while in a real film grain boundaries are often much faster.", "definitions": "The migration barrier is the highest saddle of the lowest path found on which the guest can travel without end, over the defect's lowest form. The pair has to travel as a whole, so the vacancy must also get round the guest, or leave it and come back. A binding energy is positive where the two attract. The activation energies are the highest saddle over the lone guest on its site, with and without the cost of making the vacancy, and hold at low temperature while few guests are paired. But where a vacancy costs less than the binding energy, most guests on these sites are paired in equilibrium, so the one with equilibrium vacancies counts from the pair, and equals the migration barrier. Clusters aren't allowed for. A guest that prefers another sort of site has to pay that difference too. A removed host atom joins the host. A relaxation volume is by how much the defect would swell the crystal at a fixed shape (which the bulk modulus also assumes), and directions are on the conventional cell's three axes.", "known_errors": "Against measurements, the main method's activation energies were 7% off on average (0.23 eV, and at worst 32% too low, for Pt in Pt) for self-diffusion in 9 metals, and 6% off on average (0.22 eV, and at worst 17% too high, for Al in Zr) for 14 solutes in Ni, W, Ti and Zr. Differences between guests in one host were off by 0.28 eV, which is 74% of their mean size, and 10 of the 11 over 0.3 eV had the right sign. That misses our mark for the differences. The barrier wasn't checked apart from the other terms. In tests, a final mesh 1.6 times as dense moved 9 barriers by 0.01 eV on average (0.4% of their size, and 0.03 eV at most), and 21 vacancies' formation energies by 0.03 eV on average (1.4% of their size, and 0.13 eV at most). Cells of twice the size moved 14 barriers by 0.09 eV on average (3.0% of their size, and 0.39 eV at most), and 12 vacancies' formation energies by 0.07 eV on average (2.3% of their size, and 0.29 eV at most). VASP in our DFT code's place moved 7 barriers by 0.01 eV on average (0.3% of their size, and 0.02 eV at most), and 4 vacancies' formation energies by 0.01 eV on average (0.3% of their size, and 0.02 eV at most). The search can miss a lower path or form. Of 53 routes that a test searched again, twice as hard and with other potentials, 4 ended with a saddle or a resting form over 0.1 eV lower, and 2 with one that much higher, by up to 23% of the barrier. Binding energies are less sure in proportion. The denser mesh moved 7 of them by 0.03 eV on average (9% of their size, and 0.06 eV at most), and the larger cells moved 10 by 0.04 eV (10%, and 0.14 eV at most).", "host": {"name": "Zr", "structure": "hexagonal close-packed", "space_group": "P6_3/mmc (194)", "r²SCAN lattice constants, Å": [3.245, 3.245, 5.155], "r²SCAN bulk modulus, GPa": 95, "supercell": "96 sites, at least 12.98 Å from their images"}, "values": {"migration barrier, eV": {"r²SCAN": 1.05, "PBEsol": 0.95, "RPBE": 0.97, "optB86b-vdW": 0.94}, "vacancy's formation energy, eV": {"r²SCAN": 2.29, "PBEsol": 2.18, "RPBE": 2.05, "optB86b-vdW": 2.17}, "activation energy with equilibrium vacancies, eV": {"r²SCAN": 2.67, "PBEsol": 2.52, "RPBE": 2.4, "optB86b-vdW": 2.52}, "binding energy of the lowest pair, eV": {"r²SCAN": 0.68, "PBEsol": 0.61, "RPBE": 0.62, "optB86b-vdW": 0.59}, "activation energy at a fixed concentration of vacancies, eV": {"r²SCAN": 0.37, "PBEsol": 0.34, "RPBE": 0.35, "optB86b-vdW": 0.35}, "r²SCAN binding energy of a pair 5.62 Å apart, partly with the quicker settings, eV": -0.06, "the path's highest hop that moves the guest": {"in which": "an atom of Zr moves 3.06 Å", "its top over the lowest pair, eV": {"r²SCAN": 1.05, "PBEsol": 0.95, "RPBE": 0.97, "optB86b-vdW": 0.94}}, "directions": "That barrier is for travel in all three dimensions.", "agreement": "r²SCAN, PBEsol, RPBE and optB86b-vdW put the migration barrier from 0.94 to 1.05 eV, a spread of 10% of r²SCAN's value."}, "rates": {"about": "Each is log₁₀ of a rate in s⁻¹, as ν exp(−E/kT) with that functional's energy. ν is 2.3 THz, the frequency in a sine-shaped well of the limiting hop's r²SCAN height, length and mass. That leaves out the entropy and the number of equivalent hops, which can add two or more decades, and an error of 0.1 eV is 0.75 decades at 400 °C.", "one pair's passages over the highest saddle": {"100 °C": {"r²SCAN": -1.9, "PBEsol": -0.5, "RPBE": -0.7, "optB86b-vdW": -0.3}, "400 °C": {"r²SCAN": 4.5, "PBEsol": 5.3, "RPBE": 5.1, "optB86b-vdW": 5.3}, "800 °C": {"r²SCAN": 7.4, "PBEsol": 7.9, "RPBE": 7.8, "optB86b-vdW": 8.0}}, "one guest atom's, with equilibrium vacancies": {"100 °C": {"r²SCAN": -23.6, "PBEsol": -21.6, "RPBE": -20.1, "optB86b-vdW": -21.7}, "400 °C": {"r²SCAN": -7.6, "PBEsol": -6.5, "RPBE": -5.6, "optB86b-vdW": -6.5}, "800 °C": {"r²SCAN": -0.2, "PBEsol": 0.5, "RPBE": 1.1, "optB86b-vdW": 0.5}}}, "the lowest form, in r²SCAN": {"form": "The guest lies off the sites, 1.21 Å from the nearest. Empty sites: Zr (1.2 Å from the guest), Zr (2.0 Å from the guest).", "guest's nearest atoms' distances, Å": {"Zr": [3.06, 3.06, 3.07, 3.08, 3.54, 3.54, 3.77, 3.83, 3.83, 3.95, 3.95]}, "guest's moment, μB": 0.0, "relaxation volume, Å³": -0.4, "atoms around the guest (x y z from it, Å)": "Zr -2.43 -0.65 1.74; Zr -0.65 2.43 1.73; Zr 2.84 0.39 -1.12; Zr 1.08 -2.65 -1.12; Zr 1.10 3.21 -1.01; Zr -2.23 -2.55 -1.01; Zr 1.10 -0.64 -3.55; Zr 2.60 2.31 1.61"}, "the highest saddle, in r²SCAN": {"on a hop in which": "an atom of Zr moves 3.06 Å", "that atom's nearest atoms' distances, Å": {"Zr": [2.9, 2.92, 3.06, 3.09, 3.2, 3.5, 3.58, 3.68], "K": [3.73]}, "guest's nearest atoms' distances, Å": {"Zr": [3.19, 3.2, 3.2, 3.22, 3.31, 3.34, 3.43, 3.47, 3.48, 3.49, 3.59, 3.73]}, "guest's moment, μB": 0.0, "relaxation volume, Å³": -0.7, "atoms around the guest (x y z from it, Å)": "Zr 1.36 -1.06 -2.68; Zr 1.23 -1.05 2.76; Zr 1.29 2.93 0.06; Zr 1.37 -2.91 0.01; Zr -0.37 1.98 -2.63; Zr -0.44 1.98 2.66; Zr -2.03 -0.97 -2.59; Zr -1.96 -2.87 0.02; Zr -2.08 -0.94 2.63; Zr -2.01 2.84 0.04"}, "path": {"about": "Energies here are r²SCAN's with the quicker settings, over form A, which is the lowest with the final ones. These hops can be repeated without end, and each round advances the guest by 2.58 Å along [0 0 1] on average.", "forms": {"A": {"energy, eV": 0.0, "form": "The guest lies off the sites, 1.21 Å from the nearest. Empty sites: Zr (1.2 Å from the guest), Zr (2.0 Å from the guest)."}, "B": {"energy, eV": 0.75, "form": "The guest is on a site of Zr, 0.02 Å from its centre. Empty site: Zr (5.6 Å from the guest)."}, "C": {"energy, eV": 0.11, "form": "The guest lies off the sites, 0.94 Å from the nearest. Empty sites: Zr (0.9 Å from the guest), Zr (2.3 Å from the guest)."}}, "hops": [{"from": "A", "to": "B", "in which": "an atom of Zr moves 3.11 Å and the guest moves 1.96 Å", "top, eV": 1.03}, {"from": "B", "to": "C", "in which": "an atom of Zr moves 3.06 Å", "top, eV": 1.03}, {"from": "C", "to": "B", "in which": "an atom of Zr moves 3.06 Å", "top, eV": 1.03}, {"from": "B", "to": "A", "in which": "an atom of Zr moves 3.11 Å and the guest moves 1.96 Å", "top, eV": 1.03}, {"from": "A", "to": "A", "in which": "the guest moves 0.76 Å", "top, eV": 0.0}]}, "run_times": ["r²SCAN relaxation of the perfect supercell, in our DFT code (96 atoms): 91 s on 16 vCPUs (AMD EPYC).", "r²SCAN single points at the full cutoff, on the fine mesh with a search for lower electronic states, and on the coarse mesh, in our DFT code, 2 runs (95 to 96 atoms): 557 to 639 s each on 16 vCPUs (AMD EPYC).", "single points in PBEsol, RPBE, optB86b-vdW, in our DFT code, 2 runs (95 to 96 atoms): 147 to 154 s each on 8 vCPUs (AMD EPYC).", "relaxations of a reference crystal or molecule in each functional, in our DFT code, 4 runs (2 atoms): 6 to 15 s each on 8 vCPUs (AMD EPYC).", "a search for forms and paths with the learned potential PET-MAD-S 1.6, which only proposes structures (95 atoms): 201 s on 8 vCPUs (Intel Xeon).", "a stretch of the search for the lowest path, which is many r²SCAN relaxations and elastic bands, in our DFT code (95 atoms): 212 s on one H100.", "r²SCAN single points at the full cutoff, on the fine mesh with a search for lower electronic states, and on the coarse mesh, in our DFT code, 6 runs (95 to 96 atoms): 32 to 68 s each on one H100.", "single points in PBEsol, RPBE, optB86b-vdW, in our DFT code, 2 runs (95 to 96 atoms): 17 to 75 s each on one H100.", "a search for single sites' forms with the learned potential PET-MAD-S 1.6, which only proposes structures, 2 runs (95 to 96 atoms): 34 to 129 s each on 4 vCPUs (AMD EPYC).", "r²SCAN relaxations of one site, in our DFT code, 2 runs (95 to 96 atoms): 86 to 132 s each on 8 vCPUs (AMD EPYC, AMD EPYC 9755)."]}